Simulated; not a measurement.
{"material": "V₃B₂ on β-Ga₂O₃(001)", "family": "contacts to zinc oxide and gallium oxide", "design": {"semiconductor": "beta-Ga2O3", "face": "(001)", "contact": "V3B2"}, "name": "V₃B₂ on β-Ga₂O₃(001)", "semiconductor": "beta-Ga2O3", "semiconductor_face": "(001)", "contact": "V3B2", "contact_structure": "relaxed from COD 1510850", "contact_space_group": "P4/mbm", "spin": "none, so any magnetic order is left out", "terminating_element": null, "segregated_element": null, "method": "Periodic cells of alternating semiconductor and contact, each with two interfaces and its own orientation of the contact, which takes the strain. The learned potential PET-MAD chose each cell's endings and arrangement. The DFT code then relaxed all but the semiconductor's middle in r²SCAN (PAW, 480 eV). A barrier joins r²SCAN's Fermi level to the bulk's HSE06 band edges through the electrostatic potential in that middle. It and the interface energy are means of the cell's two interfaces. The interface energy is against the bulk semiconductor and the strained contact, whose strain energy is the learned potential's, at the chemical potentials given, which are in the middle of any range that is left free, and against the pure element for any added atoms. That with no reservoir has each cell at the potentials that favour it least, of those that the two crystals allow. A relaxation has settled once its forces are under 0.12 eV/Å and the next step promises under 0.03 eV, or once they are under 0.35 eV/Å and two steps have gained under 0.03 eV.", "check_against_measurements": {"summary": "This method failed its comparison with measurements on such contacts. Against published electron barriers of 28 contacts on ZnO and β-Ga₂O₃, it was 0.57 eV off (root mean square), and 0.28 eV too low on average. The difference between two contacts was 0.75 eV off, which is worse than the 0.25 eV of predicting none, as it makes barriers vary with the metal far more than measured ones do. Compounds and interface energies are unchecked. That comparison came before the search was made to favour stoichiometric faces, and a rerun of most of its cases was still worse than predicting none. The calculated gaps of ZnO and β-Ga₂O₃ are only 2.50 and 4.19 eV, against a measured 3.35 (as quoted in Allen's thesis, University of Canterbury, 2008) and 4.88 (as quoted by Mock et al., Physical Review B 96, 245205, 2017), so hole barriers are probably too low. So these values are this method's, and aren't known to be a real contact's.", "properties": {}}, "notes": ["every interface is clean and at 0 K; the search lets the outer 3 to 4 Å of each crystal mix, which for a reactive metal can take up most or all of the contact, as that may be only 11 Å thick", "the search is short and can miss the lowest arrangement, and the barriers have no image lowering or band bending", "the k-mesh is shifted to leave out the zone's centre, so states at a band's very edge aren't sampled; a negative barrier means that the Fermi level lies in the band, and its size is rough", "in choosing the cells, any more or less O than a stoichiometric face has was priced at whichever end of the semiconductor's range of chemical potentials favours it least"], "caution": "Some of these results are doubtful; see the notes after them.", "electron_barrier_eV": 0.03, "hole_barrier_eV": 4.16, "hse06_band_gap_eV": 4.19, "interface_energy_J_per_m2": 0.87, "interface_energy_with_no_reservoir_J_per_m2": 2.56, "values_are": "means over the cells", "cells_without_a_result": 0, "barrier_standard_error_eV": 0.16, "barrier_standard_error_is": "from the 0.27 eV by which such a contact's cells usually scatter", "chemical_potentials_against_the_elements_eV": {"Ga": -2.61, "O": -1.74, "V": -0.66, "B": -0.99}, "cells": [{"contact_face": "(210)", "contact_strains_percent": [1.1, -3.9], "area_angstrom2": 74.5, "formula": "B32Ga63O98V58", "electron_barrier_eV": 0.06, "hole_barrier_eV": 4.12, "interface_energy_J_per_m2": 1.15, "rough_electron_barriers_at_the_semiconductors_upper_and_lower_faces_from_the_field_in_its_middle_eV": [0.25, -0.13], "k_mesh": [4, 2, 1], "largest_force_eV_per_angstrom": 0.151, "relaxation_settled": true, "thickest_mixed_layer_angstrom": 0.4, "contact_atoms": 90, "contact_atoms_over_3.6_angstrom_from_the_semiconductors": 47, "structure_from_the_learned_potential": {"lattice_angstrom": [[-6.077, 0.0, 0.0], [0.0, -12.256, 0.0], [2.991, -4.183, 35.032]], "species": ["V", "V", "V", "V", "V", "V", "V", "V", "B", "B", "B", "B", "V", "V", "B", "B", "B", "B", "V", "V", "V", "V", "V", "V", "V", "V", "O", "V", "V", "O", "O", "O", "O", "O", "O", "Ga", "Ga", "O", "Ga", "O", "Ga", "Ga", "Ga", "Ga", "O", "O", "O", "O", "O", "O", "O", "O", "Ga", "Ga", "Ga", "Ga", "O", "O", "O", "O", "Ga", "Ga", "Ga", "Ga", "O", "O", "O", "O", "O", "O", "O", "O", "Ga", "Ga", "Ga", "Ga", "O", "O", "O", "O", "Ga", "Ga", "Ga", "Ga", "O", "O", "O", "O", "O", "O", "O", "O", "Ga", "Ga", "Ga", "Ga", "O", "O", "O", "O", "Ga", "Ga", "Ga", "Ga", "O", "O", "O", "O", "O", "O", "O", "O", "Ga", "Ga", "Ga", "Ga", "O", "O", "O", "O", "Ga", "Ga", "Ga", "Ga", "O", "O", "O", "O", "O", "O", "O", "O", "Ga", "Ga", "Ga", "Ga", "O", "O", "O", "O", "Ga", "Ga", "Ga", "Ga", "O", "O", "O", "O", "O", "O", "O", "O", "Ga", "Ga", "Ga", "Ga", "O", "O", "O", "O", "Ga", "Ga", "Ga", "Ga", "O", "O", "O", "O", "O", "O", "O", "O", "Ga", "Ga", "Ga", "Ga", "O", "O", "Ga", "O", "O", "Ga", "Ga", "Ga", "O", "O", "O", "O", "O", "V", "V", "V", "V", "V", "V", "V", "V", "V", "V", "B", "B", "B", "B", "V", "V", "B", "B", "B", "B", "V", "V", "V", "V", "V", "V", "V", "V", "V", "V", "B", "B", "B", "B", "V", "V", "B", "B", "B", "B", "V", "V", "V", "V", "V", "V", "V", "V", "V", "V", "B", "B", "B", "B", "V", "V", "B", "B", "B", "B", "V", "V"], "cartesian_positions_angstrom": [[-1.467, -2.357, -14.912], [-4.507, -2.355, -14.911], [-2.987, -0.356, -14.791], [-6.024, -0.353, -14.788], [-1.462, -10.613, -14.694], [-4.505, -10.607, -14.676], [-1.463, -5.146, -14.347], [-4.505, -5.146, -14.342], [-2.987, -6.72, -13.933], [-6.005, -6.729, -13.901], [-2.987, -3.612, -13.76], [-6.026, -3.619, -13.753], [-2.935, -8.956, -13.394], [-6.043, -8.954, -13.362], [-6.022, -1.952, -13.275], [-2.995, -1.947, -13.273], [-2.988, -11.17, -13.143], [-6.026, -11.154, -13.115], [-1.466, -0.486, -12.658], [-4.52, -0.454, -12.637], [-1.493, -7.038, -12.402], [-4.434, -7.26, -12.395], [-1.472, -3.186, -12.221], [-4.512, -3.182, -12.217], [-6.003, -5.203, -12.133], [-3.006, -5.166, -12.133], [-1.454, -8.804, -12.075], [-4.43, -10.363, -11.712], [-1.571, -10.529, -11.633], [-2.954, -6.783, -10.982], [-1.465, -4.675, -10.876], [-0.061, -6.798, -10.861], [-4.523, -4.696, -10.853], [-4.56, -12.17, -10.732], [-1.472, -12.238, -10.68], [-2.984, -2.173, -10.53], [-6.035, -2.184, -10.522], [-3.046, -10.142, -10.329], [-5.233, -8.455, -10.307], [-0.023, -10.09, -10.23], [-1.565, -6.05, -9.566], [-6.054, -11.764, -9.387], [-3.038, -11.735, -9.375], [-4.584, -5.715, -9.326], [-3.031, -1.369, -8.853], [-6.051, -1.393, -8.841], [-4.636, -7.567, -8.797], [-1.502, -7.656, -8.667], [-3.033, -5.471, -8.281], [-0.04, -5.444, -8.269], [-4.554, -11.612, -8.099], [-1.504, -11.614, -8.1], [-3.002, -7.499, -7.442], [-4.55, -1.34, -7.451], [-1.519, -1.312, -7.445], [-0.058, -7.454, -7.377], [-4.548, -3.28, -7.364], [-1.529, -3.229, -7.321], [-3.051, -9.378, -7.149], [-6.063, -9.364, -7.13], [-3.024, -4.194, -6.852], [-0.015, -4.168, -6.857], [-1.516, -10.3, -6.772], [-4.559, -10.32, -6.74], [-4.553, -7.066, -6.321], [-3.042, -0.983, -6.3], [-1.541, -6.979, -6.215], [0.008, -1.0, -6.302], [-4.559, -10.82, -5.015], [-3.042, -4.628, -5.089], [-1.518, -10.799, -5.036], [0.003, -4.628, -5.098], [-4.557, -7.505, -4.484], [-3.038, -1.377, -4.484], [-1.519, -7.505, -4.484], [0.0, -1.377, -4.484], [-4.557, -2.371, -4.196], [-3.038, -8.498, -4.196], [-1.519, -2.371, -4.196], [0.0, -8.498, -4.196], [-4.557, -4.28, -3.866], [-3.038, -10.408, -3.866], [-1.519, -4.28, -3.866], [0.0, -10.408, -3.866], [-4.557, -6.171, -3.178], [-3.038, -0.043, -3.178], [-1.519, -6.171, -3.178], [0.0, -0.043, -3.178], [-4.557, -10.242, -2.462], [-3.038, -4.115, -2.462], [-1.519, -10.242, -2.462], [0.0, -4.115, -2.462], [-4.557, -12.133, -1.775], [-3.038, -6.005, -1.775], [-1.519, -12.133, -1.775], [0.0, -6.005, -1.775], [-4.557, -1.787, -1.445], [-3.038, -7.915, -1.445], [-1.519, -1.787, -1.445], [0.0, -7.915, -1.445], [-4.557, -8.908, -1.156], [-3.038, -2.78, -1.156], [-1.519, -8.908, -1.156], [0.0, -2.78, -1.156], [-4.557, -5.652, -0.616], [-3.038, -11.78, -0.616], [-1.519, -5.652, -0.616], [0.0, -11.78, -0.616], [-4.557, -9.376, 0.616], [-3.038, -3.248, 0.616], [-1.519, -9.376, 0.616], [0.0, -3.248, 0.616], [-4.557, -6.119, 1.156], [-3.038, -12.247, 1.156], [-1.519, -6.119, 1.156], [0.0, -12.247, 1.156], [-4.557, -0.985, 1.445], [-3.038, -7.113, 1.445], [-1.519, -0.985, 1.445], [0.0, -7.113, 1.445], [-4.557, -2.894, 1.775], [-3.038, -9.022, 1.775], [-1.519, -2.894, 1.775], [0.0, -9.022, 1.775], [-4.557, -4.785, 2.462], [-3.038, -10.913, 2.462], [-1.519, -4.785, 2.462], [0.0, -10.913, 2.462], [-4.557, -8.857, 3.178], [-3.038, -2.729, 3.178], [-1.519, -8.857, 3.178], [0.0, -2.729, 3.178], [-4.557, -10.747, 3.866], [-3.038, -4.619, 3.866], [-1.519, -10.747, 3.866], [0.0, -4.619, 3.866], [-4.557, -0.401, 4.196], [-3.038, -6.529, 4.196], [-1.519, -0.401, 4.196], [0.0, -6.529, 4.196], [-4.557, -7.522, 4.484], [-3.038, -1.394, 4.484], [-1.519, -7.522, 4.484], [0.0, -1.394, 4.484], [-4.555, -4.245, 5.06], [-3.038, -10.379, 5.047], [-1.521, -4.245, 5.059], [0.0, -10.334, 5.011], [-4.562, -7.89, 6.306], [-3.038, -1.886, 6.295], [-1.512, -7.891, 6.306], [-0.003, -1.898, 6.277], [-6.076, -10.861, 6.724], [-3.037, -10.898, 6.781], [-4.557, -4.716, 6.812], [-1.516, -4.718, 6.809], [-1.5, -11.875, 7.101], [-4.575, -11.873, 7.101], [-6.074, -5.646, 7.239], [-3.037, -5.648, 7.235], [-1.525, -1.53, 7.429], [-4.554, -1.53, 7.424], [-3.037, -7.544, 7.444], [-6.076, -7.543, 7.47], [-3.037, -9.501, 8.032], [-6.076, -9.548, 8.068], [-1.516, -3.417, 8.205], [-4.562, -3.411, 8.206], [-6.073, -1.403, 8.809], [-1.514, -7.443, 8.919], [-4.557, -7.442, 8.918], [-3.041, -1.384, 8.894], [-1.54, -9.358, 9.327], [-4.532, -9.358, 9.328], [-3.041, -3.268, 9.496], [-0.002, -3.297, 9.496], [-4.462, -11.247, 9.684], [-1.6, -11.245, 9.688], [-6.07, -12.083, 9.746], [-6.07, -5.076, 10.087], [-3.033, -5.06, 10.089], [-3.03, -0.068, 10.348], [-1.515, -6.238, 10.478], [-4.549, -6.238, 10.478], [-6.065, -9.269, 10.722], [-3.029, -9.19, 10.723], [-1.507, -2.839, 11.014], [-4.551, -2.84, 11.015], [-6.068, -0.392, 11.482], [-1.522, -9.207, 12.095], [-4.55, -9.203, 12.095], [-3.029, -2.022, 12.345], [-6.069, -2.129, 12.384], [-1.508, -4.151, 12.502], [-4.555, -4.152, 12.502], [-4.594, 0.02, 12.723], [-1.466, 0.022, 12.724], [-1.512, -6.838, 13.066], [-4.552, -6.837, 13.066], [-6.071, -8.381, 13.462], [-3.032, -8.374, 13.467], [-6.07, -5.326, 13.57], [-3.032, -5.32, 13.571], [-3.032, -10.557, 13.778], [-6.07, -10.563, 13.814], [-3.031, -3.638, 14.001], [-6.069, -3.657, 14.033], [-3.031, -0.533, 14.184], [-6.069, -0.541, 14.237], [-4.547, -2.125, 14.589], [-1.514, -2.126, 14.589], [-4.55, -8.941, 15.039], [-1.515, -8.941, 15.039], [-6.07, -6.925, 15.137], [-3.032, -6.924, 15.138], [-1.515, -4.908, 15.218], [-4.55, -4.908, 15.217], [-1.513, -11.769, 15.543], [-4.549, -11.769, 15.543], [-3.031, -1.092, 15.92], [-6.069, -1.096, 15.936], [-3.032, -10.237, 16.095], [-6.07, -10.237, 16.103], [-3.031, -3.258, 16.37], [-6.069, -3.26, 16.374], [-3.032, -8.586, 16.692], [-6.07, -8.585, 16.692], [-3.032, -5.443, 16.831], [-6.071, -5.443, 16.83], [-1.512, -7.037, 17.237], [-4.55, -7.036, 17.236], [-1.513, -1.601, 17.585], [-4.549, -1.6, 17.584], [-3.03, -11.871, 17.682], [-6.069, -11.871, 17.683], [-1.514, -9.87, 17.771], [-4.55, -9.87, 17.773], [-1.513, -4.413, 18.121], [-4.55, -4.412, 18.12], [-3.033, -6.0, 18.52], [-6.07, -6.0, 18.52], [-3.031, -2.878, 18.677], [-6.07, -2.879, 18.674], [-3.031, -8.194, 18.961], [-6.07, -8.193, 18.96], [-3.027, -1.235, 19.296], [-6.074, -1.234, 19.289], [-3.024, -10.38, 19.402], [-6.074, -10.378, 19.393], [-1.512, -11.951, 19.822], [-4.542, -11.947, 19.822]]}, "structure_relaxed_in_r2scan": {"lattice_angstrom": [[-6.077, 0.0, 0.0], [0.0, -12.256, 0.0], [2.993, -4.184, 34.991]], "species": ["V", "V", "V", "V", "V", "V", "V", "V", "B", "B", "B", "B", "V", "V", "B", "B", "B", "B", "V", "V", "V", "V", "V", "V", "V", "V", "O", "V", "V", "O", "O", "O", "O", "O", "O", "Ga", "Ga", "O", "Ga", "O", "Ga", "Ga", "Ga", "Ga", "O", "O", "O", "O", "O", "O", "O", "O", "Ga", "Ga", "Ga", "Ga", "O", "O", "O", "O", "Ga", "Ga", "Ga", "Ga", "O", "O", "O", "O", "O", "O", "O", "O", "Ga", "Ga", "Ga", "Ga", "O", "O", "O", "O", "Ga", "Ga", "Ga", "Ga", "O", "O", "O", "O", "O", "O", "O", "O", "Ga", "Ga", "Ga", "Ga", "O", "O", "O", "O", "Ga", "Ga", "Ga", "Ga", "O", "O", "O", "O", "O", "O", "O", "O", "Ga", "Ga", "Ga", "Ga", "O", "O", "O", "O", "Ga", "Ga", "Ga", "Ga", "O", "O", "O", "O", "O", "O", "O", "O", "Ga", "Ga", "Ga", "Ga", "O", "O", "O", "O", "Ga", "Ga", "Ga", "Ga", "O", "O", "O", "O", "O", "O", "O", "O", "Ga", "Ga", "Ga", "Ga", "O", "O", "O", "O", "Ga", "Ga", "Ga", "Ga", "O", "O", "O", "O", "O", "O", "O", "O", "Ga", "Ga", "Ga", "Ga", "O", "O", "Ga", "O", "O", "Ga", "Ga", "Ga", "O", "O", "O", "O", "O", "V", "V", "V", "V", "V", "V", "V", "V", "V", "V", "B", "B", "B", "B", "V", "V", "B", "B", "B", "B", "V", "V", "V", "V", "V", "V", "V", "V", "V", "V", "B", "B", "B", "B", "V", "V", "B", "B", "B", "B", "V", "V", "V", "V", "V", "V", "V", "V", "V", "V", "B", "B", "B", "B", "V", "V", "B", "B", "B", "B", "V", "V"], "cartesian_positions_angstrom": [[-1.47, -2.35, -14.875], [-4.508, -2.343, -14.878], [-2.992, -0.348, -14.766], [-6.025, -0.342, -14.759], [-1.466, -10.606, -14.669], [-4.508, -10.593, -14.656], [-1.465, -5.125, -14.333], [-4.506, -5.134, -14.323], [-2.988, -6.704, -13.895], [-6.012, -6.709, -13.878], [-2.993, -3.607, -13.74], [-6.024, -3.61, -13.738], [-2.942, -8.94, -13.367], [-6.059, -8.943, -13.355], [-6.029, -1.94, -13.246], [-2.99, -1.942, -13.248], [-2.99, -11.164, -13.123], [-6.031, -11.158, -13.094], [-1.48, -0.479, -12.653], [-4.51, -0.454, -12.628], [-1.485, -7.027, -12.35], [-4.464, -7.235, -12.384], [-1.468, -3.212, -12.222], [-4.515, -3.197, -12.222], [-5.988, -5.184, -12.122], [-3.028, -5.172, -12.131], [-1.481, -8.777, -12.016], [-4.472, -10.383, -11.706], [-1.524, -10.508, -11.636], [-2.978, -6.741, -10.902], [-1.465, -4.714, -10.889], [0.003, -6.767, -10.793], [-4.519, -4.673, -10.824], [-4.558, -12.161, -10.705], [-1.464, -12.216, -10.663], [-2.978, -2.192, -10.534], [-6.047, -2.182, -10.536], [-3.044, -10.148, -10.329], [-5.102, -8.48, -10.307], [0.007, -10.083, -10.191], [-1.573, -6.076, -9.568], [-6.047, -11.769, -9.384], [-3.03, -11.747, -9.396], [-4.588, -5.776, -9.364], [-3.024, -1.371, -8.802], [-6.052, -1.386, -8.792], [-4.61, -7.61, -8.728], [-1.513, -7.654, -8.624], [-3.05, -5.489, -8.254], [-0.023, -5.462, -8.236], [-4.547, -11.6, -8.073], [-1.505, -11.603, -8.081], [-3.012, -7.479, -7.423], [-4.546, -1.312, -7.445], [-1.513, -1.298, -7.445], [-0.051, -7.43, -7.375], [-4.549, -3.244, -7.252], [-1.525, -3.224, -7.232], [-3.049, -9.346, -7.064], [-6.069, -9.328, -7.054], [-3.03, -4.2, -6.857], [-0.006, -4.176, -6.855], [-1.516, -10.289, -6.784], [-4.563, -10.303, -6.755], [-4.553, -7.022, -6.263], [-3.035, -0.965, -6.269], [-1.538, -6.954, -6.205], [0.008, -0.973, -6.27], [-4.558, -10.792, -5.0], [-3.04, -4.599, -5.06], [-1.519, -10.774, -5.016], [0.002, -4.597, -5.061], [-4.557, -7.505, -4.484], [-3.038, -1.377, -4.484], [-1.519, -7.505, -4.484], [0.0, -1.377, -4.484], [-4.557, -2.371, -4.196], [-3.038, -8.498, -4.196], [-1.519, -2.371, -4.196], [0.0, -8.498, -4.196], [-4.557, -4.28, -3.866], [-3.038, -10.408, -3.866], [-1.519, -4.28, -3.866], [0.0, -10.408, -3.866], [-4.557, -6.171, -3.178], [-3.038, -0.043, -3.178], [-1.519, -6.171, -3.178], [0.0, -0.043, -3.178], [-4.557, -10.242, -2.462], [-3.038, -4.115, -2.462], [-1.519, -10.242, -2.462], [0.0, -4.115, -2.462], [-4.557, -12.133, -1.775], [-3.038, -6.005, -1.775], [-1.519, -12.133, -1.775], [0.0, -6.005, -1.775], [-4.557, -1.787, -1.445], [-3.038, -7.915, -1.445], [-1.519, -1.787, -1.445], [0.0, -7.915, -1.445], [-4.557, -8.908, -1.156], [-3.038, -2.78, -1.156], [-1.519, -8.908, -1.156], [0.0, -2.78, -1.156], [-4.557, -5.652, -0.616], [-3.038, -11.78, -0.616], [-1.519, -5.652, -0.616], [0.0, -11.78, -0.616], [-4.557, -9.376, 0.616], [-3.038, -3.248, 0.616], [-1.519, -9.376, 0.616], [0.0, -3.248, 0.616], [-4.557, -6.119, 1.156], [-3.038, -12.247, 1.156], [-1.519, -6.119, 1.156], [0.0, -12.247, 1.156], [-4.557, -0.985, 1.445], [-3.038, -7.113, 1.445], [-1.519, -0.985, 1.445], [0.0, -7.113, 1.445], [-4.557, -2.894, 1.775], [-3.038, -9.022, 1.775], [-1.519, -2.894, 1.775], [0.0, -9.022, 1.775], [-4.557, -4.785, 2.462], [-3.038, -10.913, 2.462], [-1.519, -4.785, 2.462], [0.0, -10.913, 2.462], [-4.557, -8.857, 3.178], [-3.038, -2.729, 3.178], [-1.519, -8.857, 3.178], [0.0, -2.729, 3.178], [-4.557, -10.747, 3.866], [-3.038, -4.619, 3.866], [-1.519, -10.747, 3.866], [0.0, -4.619, 3.866], [-4.557, -0.401, 4.196], [-3.038, -6.529, 4.196], [-1.519, -0.401, 4.196], [0.0, -6.529, 4.196], [-4.557, -7.522, 4.484], [-3.038, -1.394, 4.484], [-1.519, -7.522, 4.484], [0.0, -1.394, 4.484], [-4.556, -4.264, 5.029], [-3.038, -10.404, 5.021], [-1.52, -4.264, 5.029], [0.0, -10.372, 4.994], [-4.561, -7.922, 6.27], [-3.037, -1.896, 6.256], [-1.513, -7.922, 6.269], [0.001, -1.902, 6.249], [-6.076, -10.87, 6.736], [-3.037, -10.9, 6.789], [-4.559, -4.716, 6.812], [-1.516, -4.716, 6.812], [-1.504, -11.886, 7.044], [-4.57, -11.886, 7.044], [-6.076, -5.674, 7.12], [-3.037, -5.67, 7.124], [-1.528, -1.539, 7.428], [-4.546, -1.539, 7.427], [-3.037, -7.56, 7.442], [-6.075, -7.561, 7.46], [-3.036, -9.5, 8.006], [-6.075, -9.539, 8.031], [-1.51, -3.411, 8.168], [-4.564, -3.41, 8.168], [-6.074, -1.397, 8.779], [-1.513, -7.457, 8.845], [-4.559, -7.457, 8.845], [-3.036, -1.393, 8.856], [-1.538, -9.354, 9.343], [-4.533, -9.354, 9.343], [-3.037, -3.276, 9.498], [0.001, -3.293, 9.525], [-4.473, -11.242, 9.686], [-1.597, -11.242, 9.686], [-6.073, -12.082, 9.749], [-6.073, -5.103, 9.986], [-3.035, -5.082, 10.0], [-3.035, -0.052, 10.352], [-1.518, -6.231, 10.479], [-4.553, -6.231, 10.479], [-6.074, -9.201, 10.661], [-3.035, -9.13, 10.666], [-1.5, -2.888, 10.954], [-4.567, -2.887, 10.954], [-6.071, -0.43, 11.458], [-1.513, -9.188, 12.103], [-4.554, -9.187, 12.102], [-3.033, -2.044, 12.353], [-6.07, -2.13, 12.425], [-1.506, -4.135, 12.541], [-4.56, -4.139, 12.539], [-4.599, -0.014, 12.716], [-1.467, -0.014, 12.717], [-1.517, -6.853, 13.084], [-4.55, -6.855, 13.083], [-6.072, -8.383, 13.486], [-3.032, -8.376, 13.486], [-6.071, -5.328, 13.578], [-3.033, -5.322, 13.584], [-3.032, -10.577, 13.77], [-6.072, -10.586, 13.81], [-3.032, -3.649, 14.027], [-6.072, -3.667, 14.061], [-3.033, -0.555, 14.193], [-6.072, -0.567, 14.242], [-4.547, -2.14, 14.61], [-1.519, -2.138, 14.615], [-4.549, -8.956, 15.042], [-1.517, -8.955, 15.043], [-6.072, -6.92, 15.138], [-3.032, -6.92, 15.14], [-1.516, -4.919, 15.221], [-4.55, -4.918, 15.22], [-1.517, -11.772, 15.53], [-4.55, -11.772, 15.529], [-3.034, -1.096, 15.926], [-6.07, -1.1, 15.938], [-3.033, -10.234, 16.087], [-6.071, -10.232, 16.093], [-3.032, -3.264, 16.369], [-6.073, -3.266, 16.373], [-3.034, -8.59, 16.682], [-6.07, -8.588, 16.683], [-3.033, -5.443, 16.837], [-6.072, -5.445, 16.836], [-1.514, -7.038, 17.225], [-4.552, -7.036, 17.224], [-1.516, -1.595, 17.578], [-4.552, -1.599, 17.578], [-3.032, -11.863, 17.674], [-6.071, -11.865, 17.672], [-1.514, -9.864, 17.753], [-4.55, -9.866, 17.756], [-1.516, -4.418, 18.117], [-4.552, -4.416, 18.113], [-3.035, -5.997, 18.514], [-6.071, -5.999, 18.512], [-3.03, -2.872, 18.666], [-6.074, -2.872, 18.666], [-3.031, -8.188, 18.949], [-6.074, -8.188, 18.95], [-3.032, -1.234, 19.28], [-6.072, -1.235, 19.275], [-3.026, -10.374, 19.391], [-6.074, -10.373, 19.385], [-1.512, -11.949, 19.816], [-4.548, -11.938, 19.811]]}}, {"contact_face": "(210)", "contact_strains_percent": [1.1, -3.9], "area_angstrom2": 74.5, "formula": "B32Ga64O100V58", "electron_barrier_eV": 0.03, "hole_barrier_eV": 4.16, "interface_energy_J_per_m2": 1.27, "rough_electron_barriers_at_the_semiconductors_upper_and_lower_faces_from_the_field_in_its_middle_eV": [0.32, -0.26], "k_mesh": [4, 2, 1], "largest_force_eV_per_angstrom": 0.067, "relaxation_settled": true, "thickest_mixed_layer_angstrom": 0.0, "contact_atoms": 90, "contact_atoms_over_3.6_angstrom_from_the_semiconductors": 54, "structure_from_the_learned_potential": {"lattice_angstrom": [[-6.077, 0.0, 0.0], [0.0, -12.256, 0.0], [-0.181, 6.008, 35.519]], "species": ["V", "V", "V", "V", "V", "V", "V", "V", "B", "B", "B", "B", "V", "V", "B", "B", "B", "B", "V", "V", "V", "V", "V", "V", "V", "V", "V", "V", "O", "O", "O", "O", "Ga", "Ga", "Ga", "Ga", "O", "O", "O", "O", "Ga", "Ga", "Ga", "Ga", "O", "O", "O", "O", "O", "O", "O", "O", "Ga", "Ga", "Ga", "Ga", "O", "O", "O", "O", "Ga", "Ga", "Ga", "Ga", "O", "O", "O", "O", "O", "O", "O", "O", "Ga", "Ga", "Ga", "Ga", "O", "O", "O", "O", "Ga", "Ga", "Ga", "Ga", "O", "O", "O", "O", "O", "O", "O", "O", "Ga", "Ga", "Ga", "Ga", "O", "O", "O", "O", "Ga", "Ga", "Ga", "Ga", "O", "O", "O", "O", "O", "O", "O", "O", "Ga", "Ga", "Ga", "Ga", "O", "O", "O", "O", "Ga", "Ga", "Ga", "Ga", "O", "O", "O", "O", "O", "O", "O", "O", "Ga", "Ga", "Ga", "Ga", "O", "O", "O", "O", "Ga", "Ga", "Ga", "Ga", "O", "O", "O", "O", "O", "O", "O", "O", "Ga", "Ga", "Ga", "Ga", "O", "O", "O", "O", "Ga", "Ga", "Ga", "Ga", "O", "O", "O", "O", "O", "O", "O", "O", "Ga", "Ga", "Ga", "Ga", "O", "O", "O", "O", "Ga", "Ga", "Ga", "Ga", "O", "O", "O", "O", "O", "O", "O", "O", "V", "V", "V", "V", "V", "V", "V", "V", "V", "V", "B", "B", "B", "B", "V", "V", "B", "B", "B", "B", "V", "V", "V", "V", "V", "V", "V", "V", "V", "V", "B", "B", "B", "B", "V", "V", "B", "B", "B", "B", "V", "V", "V", "V", "V", "V", "V", "V", "V", "V", "B", "B", "B", "B", "V", "V", "B", "B", "B", "B", "V", "V"], "cartesian_positions_angstrom": [[-3.034, -6.03, -15.069], [-6.072, -6.03, -15.069], [-1.514, -8.034, -14.913], [-4.552, -8.034, -14.913], [-3.034, -10.019, -14.875], [-6.072, -10.019, -14.874], [-6.071, -3.226, -14.474], [-3.033, -3.226, -14.474], [-4.553, -1.651, -14.058], [-1.514, -1.651, -14.059], [-1.515, -4.744, -13.948], [-4.553, -4.744, -13.948], [-1.514, -11.7, -13.71], [-4.552, -11.7, -13.71], [-1.514, -6.411, -13.439], [-4.553, -6.411, -13.438], [-1.515, -9.524, -13.25], [-4.553, -9.524, -13.25], [-3.033, -7.908, -12.697], [-6.071, -7.908, -12.697], [-6.073, -1.102, -12.513], [-3.034, -1.102, -12.513], [-3.034, -5.219, -12.423], [-6.073, -5.219, -12.423], [-4.552, -3.173, -12.285], [-1.514, -3.173, -12.285], [-3.036, -10.635, -12.058], [-6.075, -10.635, -12.058], [-6.07, -12.228, -11.002], [-3.031, -12.228, -11.002], [-3.038, -5.983, -10.749], [-6.076, -5.983, -10.749], [-1.522, -8.672, -10.488], [-4.56, -8.672, -10.488], [-6.075, -2.582, -10.255], [-3.036, -2.582, -10.255], [-3.042, -9.906, -10.055], [-0.003, -9.905, -10.055], [-4.556, -3.733, -9.998], [-1.517, -3.733, -9.998], [-1.52, -5.649, -9.526], [-4.558, -5.649, -9.526], [-3.038, -11.691, -9.25], [-6.076, -11.691, -9.25], [-1.521, -7.556, -8.907], [-4.559, -7.556, -8.907], [-0.001, -1.425, -8.762], [-3.039, -1.425, -8.762], [-3.038, -5.496, -8.167], [-6.076, -5.497, -8.167], [-1.518, -11.594, -8.115], [-4.557, -11.594, -8.115], [-3.039, -7.413, -7.502], [-6.077, -7.413, -7.501], [-1.519, -1.366, -7.379], [-4.558, -1.366, -7.379], [-3.038, -9.339, -7.24], [-6.076, -9.339, -7.24], [-1.52, -3.248, -7.146], [-4.558, -3.248, -7.146], [-3.039, -4.225, -6.795], [-0.001, -4.225, -6.795], [-4.557, -10.218, -6.759], [-1.519, -10.218, -6.759], [-4.557, -7.108, -6.311], [-3.038, -0.918, -6.272], [-1.519, -7.108, -6.311], [-0.0, -0.918, -6.272], [-4.558, -10.772, -5.048], [-3.039, -4.668, -5.039], [-1.52, -10.772, -5.048], [-0.0, -4.668, -5.039], [-4.557, -7.505, -4.484], [-3.038, -1.377, -4.484], [-1.519, -7.505, -4.484], [0.0, -1.377, -4.484], [-4.557, -2.371, -4.196], [-3.038, -8.498, -4.196], [-1.519, -2.371, -4.196], [0.0, -8.498, -4.196], [-4.557, -4.28, -3.866], [-3.038, -10.408, -3.866], [-1.519, -4.28, -3.866], [0.0, -10.408, -3.866], [-4.557, -6.171, -3.178], [-3.038, -0.043, -3.178], [-1.519, -6.171, -3.178], [0.0, -0.043, -3.178], [-4.557, -10.242, -2.462], [-3.038, -4.115, -2.462], [-1.519, -10.242, -2.462], [0.0, -4.115, -2.462], [-4.557, -12.133, -1.775], [-3.038, -6.005, -1.775], [-1.519, -12.133, -1.775], [0.0, -6.005, -1.775], [-4.557, -1.787, -1.445], [-3.038, -7.915, -1.445], [-1.519, -1.787, -1.445], [0.0, -7.915, -1.445], [-4.557, -8.908, -1.156], [-3.038, -2.78, -1.156], [-1.519, -8.908, -1.156], [0.0, -2.78, -1.156], [-4.557, -5.652, -0.616], [-3.038, -11.78, -0.616], [-1.519, -5.652, -0.616], [0.0, -11.78, -0.616], [-4.557, -9.376, 0.616], [-3.038, -3.248, 0.616], [-1.519, -9.376, 0.616], [0.0, -3.248, 0.616], [-4.557, -6.119, 1.156], [-3.038, -12.247, 1.156], [-1.519, -6.119, 1.156], [0.0, -12.247, 1.156], [-4.557, -0.985, 1.445], [-3.038, -7.113, 1.445], [-1.519, -0.985, 1.445], [0.0, -7.113, 1.445], [-4.557, -2.894, 1.775], [-3.038, -9.022, 1.775], [-1.519, -2.894, 1.775], [0.0, -9.022, 1.775], [-4.557, -4.785, 2.462], [-3.038, -10.913, 2.462], [-1.519, -4.785, 2.462], [0.0, -10.913, 2.462], [-4.557, -8.857, 3.178], [-3.038, -2.729, 3.178], [-1.519, -8.857, 3.178], [0.0, -2.729, 3.178], [-4.557, -10.747, 3.866], [-3.038, -4.619, 3.866], [-1.519, -10.747, 3.866], [0.0, -4.619, 3.866], [-4.557, -0.401, 4.196], [-3.038, -6.529, 4.196], [-1.519, -0.401, 4.196], [0.0, -6.529, 4.196], [-4.557, -7.522, 4.484], [-3.038, -1.394, 4.484], [-1.519, -7.522, 4.484], [0.0, -1.394, 4.484], [-4.555, -4.238, 5.051], [-3.036, -10.398, 5.055], [-1.519, -4.233, 5.052], [-0.002, -10.375, 5.034], [-4.572, -7.995, 6.254], [-3.03, -1.854, 6.306], [-1.528, -7.982, 6.264], [0.008, -1.861, 6.293], [-0.005, -10.872, 6.772], [-3.035, -10.894, 6.809], [-4.552, -4.7, 6.804], [-1.514, -4.696, 6.804], [-4.568, -11.863, 7.127], [-3.032, -5.709, 7.123], [-6.075, -5.705, 7.13], [-1.509, -11.868, 7.154], [-3.058, -7.65, 7.366], [-0.012, -7.651, 7.376], [-4.539, -1.487, 7.446], [-1.514, -1.502, 7.436], [-3.064, -9.515, 8.076], [-0.04, -9.536, 8.084], [-4.546, -3.358, 8.173], [-1.511, -3.37, 8.202], [-4.606, -7.486, 8.792], [-1.557, -7.486, 8.838], [-0.032, -1.384, 8.895], [-3.069, -1.354, 9.034], [-4.6, -9.455, 9.438], [-1.594, -9.407, 9.499], [-5.97, -3.186, 9.521], [-2.961, -3.15, 9.566], [-3.156, -5.015, 9.698], [-0.083, -5.031, 9.722], [-4.573, -11.324, 9.807], [-1.653, -11.275, 9.857], [-1.625, -5.999, 9.876], [-4.65, -6.053, 9.9], [-0.082, -12.162, 10.023], [-3.121, -0.03, 10.606], [-6.082, -9.175, 10.653], [-3.164, -9.085, 10.65], [-4.815, -3.063, 11.202], [-1.824, -3.041, 11.251], [-1.705, -5.944, 11.694], [-0.177, -0.649, 11.684], [-4.724, -6.205, 11.712], [-1.558, -8.147, 12.367], [-3.104, -9.406, 12.459], [-0.161, -9.421, 12.46], [-3.229, -2.412, 12.682], [-0.176, -2.41, 12.694], [-4.751, -4.477, 12.724], [-1.715, -4.402, 12.767], [-0.233, -6.56, 12.994], [-3.206, -6.501, 13.012], [-0.157, -12.003, 13.258], [-3.211, -11.98, 13.344], [-4.704, -10.42, 13.683], [-1.671, -10.458, 13.744], [-4.711, -1.232, 13.903], [-1.729, -1.226, 13.904], [-4.708, -8.243, 14.104], [-1.694, -8.228, 14.248], [-4.742, -2.898, 14.318], [-1.702, -2.88, 14.344], [-4.745, -6.016, 14.522], [-1.702, -5.998, 14.558], [-0.182, -4.417, 14.906], [-3.224, -4.418, 14.913], [-0.162, -9.876, 15.357], [-3.208, -9.876, 15.362], [-4.722, -11.876, 15.421], [-1.695, -11.884, 15.431], [-0.179, -1.63, 15.502], [-3.22, -1.64, 15.519], [-3.218, -7.036, 15.872], [-0.179, -7.04, 15.869], [-1.699, -5.448, 16.258], [-4.74, -5.453, 16.243], [-1.692, -8.593, 16.456], [-4.732, -8.586, 16.42], [-1.697, -3.279, 16.687], [-4.741, -3.282, 16.682], [-1.691, -10.243, 17.02], [-4.73, -10.234, 17.014], [-1.694, -1.104, 17.135], [-4.736, -1.104, 17.133], [-3.214, -11.777, 17.552], [-0.173, -11.778, 17.545], [-3.218, -4.938, 17.887], [-0.178, -4.937, 17.886], [-1.696, -6.944, 17.995], [-4.735, -6.947, 17.993], [-3.215, -8.953, 18.099], [-0.173, -8.952, 18.1], [-3.215, -2.131, 18.434], [-0.176, -2.132, 18.43], [-1.694, -0.56, 18.844], [-4.734, -0.56, 18.844], [-1.698, -3.653, 18.979], [-4.736, -3.653, 18.978], [-1.694, -10.622, 19.288], [-4.733, -10.621, 19.287], [-1.698, -5.304, 19.55], [-4.736, -5.304, 19.55], [-1.696, -8.441, 19.728], [-4.733, -8.441, 19.728], [-3.216, -6.861, 20.113], [-0.177, -6.861, 20.113]]}, "structure_relaxed_in_r2scan": {"lattice_angstrom": [[-6.077, 0.0, 0.0], [0.0, -12.256, 0.0], [-0.161, 6.159, 35.56]], "species": ["V", "V", "V", "V", "V", "V", "V", "V", "B", "B", "B", "B", "V", "V", "B", "B", "B", "B", "V", "V", "V", "V", "V", "V", "V", "V", "V", "V", "O", "O", "O", "O", "Ga", "Ga", "Ga", "Ga", "O", "O", "O", "O", "Ga", "Ga", "Ga", "Ga", "O", "O", "O", "O", "O", "O", "O", "O", "Ga", "Ga", "Ga", "Ga", "O", "O", "O", "O", "Ga", "Ga", "Ga", "Ga", "O", "O", "O", "O", "O", "O", "O", "O", "Ga", "Ga", "Ga", "Ga", "O", "O", "O", "O", "Ga", "Ga", "Ga", "Ga", "O", "O", "O", "O", "O", "O", "O", "O", "Ga", "Ga", "Ga", "Ga", "O", "O", "O", "O", "Ga", "Ga", "Ga", "Ga", "O", "O", "O", "O", "O", "O", "O", "O", "Ga", "Ga", "Ga", "Ga", "O", "O", "O", "O", "Ga", "Ga", "Ga", "Ga", "O", "O", "O", "O", "O", "O", "O", "O", "Ga", "Ga", "Ga", "Ga", "O", "O", "O", "O", "Ga", "Ga", "Ga", "Ga", "O", "O", "O", "O", "O", "O", "O", "O", "Ga", "Ga", "Ga", "Ga", "O", "O", "O", "O", "Ga", "Ga", "Ga", "Ga", "O", "O", "O", "O", "O", "O", "O", "O", "Ga", "Ga", "Ga", "Ga", "O", "O", "O", "O", "Ga", "Ga", "Ga", "Ga", "O", "O", "O", "O", "O", "O", "O", "O", "V", "V", "V", "V", "V", "V", "V", "V", "V", "V", "B", "B", "B", "B", "V", "V", "B", "B", "B", "B", "V", "V", "V", "V", "V", "V", "V", "V", "V", "V", "B", "B", "B", "B", "V", "V", "B", "B", "B", "B", "V", "V", "V", "V", "V", "V", "V", "V", "V", "V", "B", "B", "B", "B", "V", "V", "B", "B", "B", "B", "V", "V"], "cartesian_positions_angstrom": [[-3.034, -6.149, -15.117], [-6.072, -6.149, -15.118], [-1.514, -8.154, -14.991], [-4.554, -8.153, -14.992], [-3.035, -10.152, -14.958], [-6.074, -10.153, -14.958], [-6.072, -3.343, -14.514], [-3.034, -3.343, -14.514], [-4.553, -1.777, -14.097], [-1.515, -1.778, -14.098], [-1.515, -4.865, -13.969], [-4.553, -4.865, -13.971], [-1.514, -11.824, -13.788], [-4.553, -11.824, -13.788], [-1.515, -6.532, -13.47], [-4.554, -6.531, -13.471], [-1.515, -9.652, -13.333], [-4.554, -9.653, -13.336], [-3.037, -8.088, -12.866], [-6.072, -8.086, -12.872], [-6.072, -1.205, -12.528], [-3.034, -1.204, -12.528], [-3.035, -5.347, -12.422], [-6.072, -5.348, -12.422], [-4.553, -3.255, -12.335], [-1.516, -3.253, -12.334], [-3.035, -10.815, -12.186], [-6.071, -10.816, -12.187], [-6.066, -12.261, -10.99], [-3.032, -12.262, -10.991], [-3.037, -5.842, -10.652], [-6.075, -5.844, -10.653], [-1.525, -8.616, -10.538], [-4.554, -8.615, -10.536], [-6.075, -2.562, -10.258], [-3.036, -2.564, -10.258], [-3.04, -9.879, -10.134], [-0.002, -9.872, -10.141], [-4.556, -3.681, -9.898], [-1.517, -3.682, -9.897], [-1.518, -5.573, -9.479], [-4.556, -5.572, -9.479], [-3.039, -11.632, -9.283], [-6.077, -11.627, -9.284], [-1.519, -7.508, -8.876], [-4.556, -7.508, -8.875], [-0.0, -1.379, -8.726], [-3.039, -1.379, -8.726], [-3.038, -5.461, -8.083], [-6.076, -5.461, -8.084], [-1.519, -11.537, -8.13], [-4.558, -11.537, -8.13], [-3.038, -7.376, -7.508], [-6.076, -7.377, -7.509], [-1.519, -1.312, -7.402], [-4.558, -1.312, -7.402], [-3.038, -9.308, -7.198], [-6.076, -9.309, -7.2], [-1.519, -3.18, -7.046], [-4.558, -3.18, -7.047], [-3.038, -4.169, -6.775], [-0.0, -4.169, -6.775], [-4.557, -10.197, -6.767], [-1.519, -10.197, -6.767], [-4.557, -7.102, -6.282], [-3.038, -0.865, -6.245], [-1.519, -7.102, -6.282], [-0.0, -0.865, -6.244], [-4.557, -10.74, -5.034], [-3.038, -4.644, -5.011], [-1.519, -10.74, -5.034], [-0.0, -4.644, -5.011], [-4.557, -7.505, -4.484], [-3.038, -1.377, -4.484], [-1.519, -7.505, -4.484], [0.0, -1.377, -4.484], [-4.557, -2.371, -4.196], [-3.038, -8.498, -4.196], [-1.519, -2.371, -4.196], [0.0, -8.498, -4.196], [-4.557, -4.28, -3.866], [-3.038, -10.408, -3.866], [-1.519, -4.28, -3.866], [0.0, -10.408, -3.866], [-4.557, -6.171, -3.178], [-3.038, -0.043, -3.178], [-1.519, -6.171, -3.178], [0.0, -0.043, -3.178], [-4.557, -10.242, -2.462], [-3.038, -4.115, -2.462], [-1.519, -10.242, -2.462], [0.0, -4.115, -2.462], [-4.557, -12.133, -1.775], [-3.038, -6.005, -1.775], [-1.519, -12.133, -1.775], [0.0, -6.005, -1.775], [-4.557, -1.787, -1.445], [-3.038, -7.915, -1.445], [-1.519, -1.787, -1.445], [0.0, -7.915, -1.445], [-4.557, -8.908, -1.156], [-3.038, -2.78, -1.156], [-1.519, -8.908, -1.156], [0.0, -2.78, -1.156], [-4.557, -5.652, -0.616], [-3.038, -11.78, -0.616], [-1.519, -5.652, -0.616], [0.0, -11.78, -0.616], [-4.557, -9.376, 0.616], [-3.038, -3.248, 0.616], [-1.519, -9.376, 0.616], [0.0, -3.248, 0.616], [-4.557, -6.119, 1.156], [-3.038, -12.247, 1.156], [-1.519, -6.119, 1.156], [0.0, -12.247, 1.156], [-4.557, -0.985, 1.445], [-3.038, -7.113, 1.445], [-1.519, -0.985, 1.445], [0.0, -7.113, 1.445], [-4.557, -2.894, 1.775], [-3.038, -9.022, 1.775], [-1.519, -2.894, 1.775], [0.0, -9.022, 1.775], [-4.557, -4.785, 2.462], [-3.038, -10.913, 2.462], [-1.519, -4.785, 2.462], [0.0, -10.913, 2.462], [-4.557, -8.857, 3.178], [-3.038, -2.729, 3.178], [-1.519, -8.857, 3.178], [0.0, -2.729, 3.178], [-4.557, -10.747, 3.866], [-3.038, -4.619, 3.866], [-1.519, -10.747, 3.866], [0.0, -4.619, 3.866], [-4.557, -0.401, 4.196], [-3.038, -6.529, 4.196], [-1.519, -0.401, 4.196], [0.0, -6.529, 4.196], [-4.557, -7.522, 4.484], [-3.038, -1.394, 4.484], [-1.519, -7.522, 4.484], [0.0, -1.394, 4.484], [-4.558, -4.263, 5.025], [-3.039, -10.416, 5.028], [-1.521, -4.26, 5.031], [-0.003, -10.398, 5.01], [-4.576, -8.011, 6.229], [-3.045, -1.881, 6.274], [-1.534, -8.003, 6.238], [-0.011, -1.874, 6.27], [-0.015, -10.906, 6.768], [-3.046, -10.916, 6.805], [-4.566, -4.719, 6.804], [-1.526, -4.702, 6.818], [-4.574, -11.899, 7.055], [-3.043, -5.734, 7.054], [-6.089, -5.734, 7.062], [-1.524, -11.904, 7.075], [-3.063, -7.671, 7.369], [-0.02, -7.675, 7.376], [-4.551, -1.523, 7.454], [-1.546, -1.538, 7.464], [-3.07, -9.532, 8.038], [-0.037, -9.554, 8.039], [-4.591, -3.388, 8.137], [-1.531, -3.394, 8.187], [-4.608, -7.5, 8.756], [-1.56, -7.499, 8.799], [-0.041, -1.402, 8.864], [-3.079, -1.392, 8.967], [-4.601, -9.478, 9.43], [-1.593, -9.432, 9.498], [-6.016, -3.212, 9.515], [-3.056, -3.16, 9.662], [-3.152, -5.051, 9.656], [-0.091, -5.067, 9.687], [-4.567, -11.354, 9.738], [-1.654, -11.311, 9.772], [-1.628, -6.031, 9.888], [-4.65, -6.073, 9.893], [-0.078, -12.177, 10.014], [-3.115, -0.021, 10.595], [-6.088, -9.227, 10.603], [-3.152, -9.129, 10.602], [-4.708, -3.09, 11.066], [-1.782, -3.041, 11.22], [-1.699, -5.962, 11.702], [-0.158, -0.643, 11.665], [-4.719, -6.197, 11.699], [-1.548, -8.199, 12.318], [-3.103, -9.424, 12.461], [-0.129, -9.388, 12.473], [-3.182, -2.386, 12.701], [-0.176, -2.383, 12.729], [-4.738, -4.448, 12.745], [-1.69, -4.378, 12.782], [-0.212, -6.487, 12.996], [-3.207, -6.44, 13.011], [-0.133, -11.987, 13.274], [-3.192, -11.943, 13.354], [-4.688, -10.4, 13.694], [-1.641, -10.439, 13.748], [-4.695, -1.21, 13.899], [-1.691, -1.206, 13.912], [-4.69, -8.215, 14.09], [-1.674, -8.208, 14.224], [-4.716, -2.868, 14.326], [-1.682, -2.851, 14.366], [-4.731, -5.981, 14.524], [-1.683, -5.965, 14.556], [-0.161, -4.38, 14.921], [-3.205, -4.378, 14.925], [-0.144, -9.848, 15.353], [-3.182, -9.848, 15.357], [-4.707, -11.848, 15.419], [-1.668, -11.852, 15.427], [-0.154, -1.607, 15.493], [-3.198, -1.604, 15.5], [-3.199, -7.012, 15.863], [-0.161, -7.015, 15.861], [-1.681, -5.426, 16.249], [-4.721, -5.431, 16.237], [-1.674, -8.569, 16.444], [-4.71, -8.564, 16.405], [-1.679, -3.249, 16.678], [-4.718, -3.25, 16.672], [-1.671, -10.213, 17.013], [-4.709, -10.206, 17.008], [-1.674, -1.072, 17.136], [-4.716, -1.071, 17.132], [-3.193, -11.753, 17.544], [-0.153, -11.753, 17.539], [-3.197, -4.915, 17.878], [-0.16, -4.914, 17.878], [-1.676, -6.922, 17.977], [-4.716, -6.927, 17.976], [-3.195, -8.932, 18.088], [-0.154, -8.93, 18.089], [-3.196, -2.095, 18.417], [-0.156, -2.096, 18.419], [-1.675, -0.527, 18.835], [-4.714, -0.526, 18.834], [-1.678, -3.632, 18.956], [-4.715, -3.632, 18.952], [-1.674, -10.595, 19.287], [-4.714, -10.594, 19.284], [-1.678, -5.277, 19.523], [-4.715, -5.277, 19.522], [-1.675, -8.413, 19.724], [-4.715, -8.413, 19.726], [-3.197, -6.84, 20.102], [-0.156, -6.84, 20.102]]}}, {"contact_face": "(100)", "contact_strains_percent": [5.5, 2.9], "area_angstrom2": 74.5, "formula": "B40Ga64O105V68", "electron_barrier_eV": -0.01, "hole_barrier_eV": 4.2, "interface_energy_J_per_m2": 0.19, "rough_electron_barriers_at_the_semiconductors_upper_and_lower_faces_from_the_field_in_its_middle_eV": [-0.22, 0.2], "k_mesh": [4, 2, 1], "largest_force_eV_per_angstrom": 0.095, "relaxation_settled": true, "thickest_mixed_layer_angstrom": 0.5, "contact_atoms": 108, "contact_atoms_over_3.6_angstrom_from_the_semiconductors": 63, "structure_from_the_learned_potential": {"lattice_angstrom": [[-1.519, 6.128, 0.0], [-12.153, 0.0, 0.0], [-1.371, -1.81, 39.037]], "species": ["V", "V", "V", "V", "B", "B", "B", "B", "V", "V", "V", "V", "B", "B", "B", "B", "V", "V", "V", "V", "O", "V", "V", "V", "V", "O", "O", "O", "O", "O", "O", "Ga", "Ga", "Ga", "O", "O", "Ga", "O", "O", "Ga", "Ga", "Ga", "Ga", "O", "O", "O", "O", "O", "O", "O", "O", "Ga", "Ga", "Ga", "Ga", "O", "O", "O", "O", "Ga", "Ga", "Ga", "Ga", "O", "O", "O", "O", "O", "O", "O", "O", "Ga", "Ga", "Ga", "Ga", "O", "O", "O", "O", "Ga", "Ga", "Ga", "Ga", "O", "O", "O", "O", "O", "O", "O", "O", "Ga", "Ga", "Ga", "Ga", "O", "O", "O", "O", "Ga", "Ga", "Ga", "Ga", "O", "O", "O", "O", "O", "O", "O", "O", "Ga", "Ga", "Ga", "Ga", "O", "O", "O", "O", "Ga", "Ga", "Ga", "Ga", "O", "O", "O", "O", "O", "O", "O", "O", "Ga", "Ga", "Ga", "Ga", "O", "O", "O", "O", "Ga", "Ga", "Ga", "Ga", "O", "O", "O", "O", "O", "O", "O", "O", "Ga", "Ga", "Ga", "Ga", "O", "O", "O", "O", "Ga", "Ga", "Ga", "Ga", "O", "O", "O", "O", "O", "O", "O", "O", "Ga", "Ga", "Ga", "O", "Ga", "Ga", "O", "Ga", "O", "Ga", "O", "Ga", "O", "O", "O", "O", "O", "O", "O", "O", "V", "O", "V", "V", "V", "O", "V", "V", "V", "V", "B", "B", "B", "B", "V", "V", "V", "V", "B", "B", "B", "B", "V", "V", "V", "V", "V", "V", "V", "V", "B", "B", "B", "B", "V", "V", "V", "V", "B", "B", "B", "B", "V", "V", "V", "V", "V", "V", "V", "V", "B", "B", "B", "B", "V", "V", "V", "V", "B", "B", "B", "B", "V", "V", "V", "V", "V", "V", "V", "V", "B", "B", "B", "B", "V", "V", "V", "V", "B", "B", "B", "B", "V", "V", "V", "V"], "cartesian_positions_angstrom": [[-10.546, 6.04, -14.912], [-9.78, 2.969, -14.91], [-3.332, 1.432, -14.861], [-4.076, 4.45, -14.844], [-6.121, 5.564, -14.466], [-11.841, 4.052, -14.409], [-11.028, 0.99, -14.408], [-5.34, 2.516, -14.378], [-8.33, 5.056, -13.843], [-1.114, 0.472, -13.767], [-7.523, 1.928, -13.745], [-1.84, 3.395, -13.629], [-4.809, 5.893, -13.365], [-10.513, 4.436, -13.358], [-9.689, 1.372, -13.29], [-4.031, 2.825, -13.193], [-11.536, 2.464, -12.899], [-5.973, 4.013, -12.842], [-5.142, 0.834, -12.807], [-12.366, 5.582, -12.725], [-1.15, 1.945, -12.477], [-8.269, 0.017, -12.245], [-9.05, 3.231, -12.249], [-3.378, 4.869, -12.16], [-2.879, 1.268, -11.965], [-7.194, 2.9, -11.85], [-1.559, 4.32, -11.796], [-4.633, 0.425, -10.967], [-10.63, 0.042, -10.784], [-1.72, 0.077, -10.702], [-7.589, 0.212, -10.601], [-4.623, 3.5, -10.365], [-10.665, 3.48, -10.337], [-1.485, 3.392, -10.147], [-3.019, 2.334, -10.132], [-9.127, 2.356, -9.99], [-7.494, 3.161, -9.906], [-12.143, 2.354, -9.963], [-5.915, 2.363, -9.599], [-12.15, 0.439, -9.618], [-6.017, 0.467, -9.528], [-9.182, 0.444, -9.461], [-3.027, 0.449, -9.316], [-7.541, 4.712, -8.919], [-1.555, 4.713, -8.866], [-10.656, 4.672, -8.856], [-4.58, 4.686, -8.81], [-10.655, 0.628, -8.155], [-4.54, 0.605, -8.126], [-1.488, 0.644, -8.136], [-7.605, 0.616, -8.1], [-3.038, 4.83, -7.424], [-9.13, 4.86, -7.422], [-12.156, 4.852, -7.42], [-6.061, 4.819, -7.389], [-3.037, 2.902, -7.23], [-9.097, 2.933, -7.204], [-12.16, 2.943, -7.175], [-6.102, 2.939, -7.04], [-10.635, 1.976, -6.826], [-4.567, 1.968, -6.8], [-1.509, 1.96, -6.788], [-7.61, 1.923, -6.761], [-1.525, 5.189, -6.286], [-10.642, 5.199, -6.279], [-7.599, 5.203, -6.292], [-4.538, 5.209, -6.271], [-10.633, 1.499, -5.067], [-7.606, 1.454, -5.019], [-4.551, 1.478, -5.05], [-1.52, 1.485, -5.043], [-1.519, 4.751, -4.484], [-10.634, 4.751, -4.484], [-7.596, 4.751, -4.484], [-4.557, 4.751, -4.484], [-12.153, 3.757, -4.196], [-9.115, 3.757, -4.196], [-6.076, 3.757, -4.196], [-3.038, 3.757, -4.196], [-12.153, 1.848, -3.866], [-9.115, 1.848, -3.866], [-6.076, 1.848, -3.866], [-3.038, 1.848, -3.866], [-1.519, 6.085, -3.178], [-10.634, 6.085, -3.178], [-7.596, 6.085, -3.178], [-4.557, 6.085, -3.178], [-10.634, 2.013, -2.462], [-7.596, 2.013, -2.462], [-4.557, 2.013, -2.462], [-1.519, 2.013, -2.462], [-10.634, 0.123, -1.775], [-7.596, 0.123, -1.775], [-4.557, 0.123, -1.775], [-1.519, 0.123, -1.775], [-12.153, 4.341, -1.445], [-9.115, 4.341, -1.445], [-6.076, 4.341, -1.445], [-3.038, 4.341, -1.445], [-10.634, 3.348, -1.156], [-7.596, 3.348, -1.156], [-4.557, 3.348, -1.156], [-1.519, 3.348, -1.156], [-12.153, 0.476, -0.616], [-9.115, 0.476, -0.616], [-6.076, 0.476, -0.616], [-3.038, 0.476, -0.616], [-10.634, 2.88, 0.616], [-7.596, 2.88, 0.616], [-4.557, 2.88, 0.616], [-1.519, 2.88, 0.616], [-12.153, 0.008, 1.156], [-9.115, 0.008, 1.156], [-6.076, 0.008, 1.156], [-3.038, 0.008, 1.156], [-12.153, 5.143, 1.445], [-9.115, 5.143, 1.445], [-6.076, 5.143, 1.445], [-3.038, 5.143, 1.445], [-12.153, 3.233, 1.775], [-9.115, 3.233, 1.775], [-6.076, 3.233, 1.775], [-3.038, 3.233, 1.775], [-12.153, 1.343, 2.462], [-9.115, 1.343, 2.462], [-6.076, 1.343, 2.462], [-3.038, 1.343, 2.462], [-10.634, 3.399, 3.178], [-7.596, 3.399, 3.178], [-4.557, 3.399, 3.178], [-1.519, 3.399, 3.178], [-10.634, 1.509, 3.866], [-7.596, 1.509, 3.866], [-4.557, 1.509, 3.866], [-1.519, 1.509, 3.866], [-12.153, 5.727, 4.196], [-9.115, 5.727, 4.196], [-6.076, 5.727, 4.196], [-3.038, 5.727, 4.196], [-10.634, 4.734, 4.484], [-7.596, 4.734, 4.484], [-4.557, 4.734, 4.484], [-1.519, 4.734, 4.484], [-12.157, 1.859, 5.073], [-9.115, 1.86, 5.068], [-6.084, 1.895, 5.04], [-3.026, 1.87, 5.054], [-10.637, 4.283, 6.293], [-7.611, 4.242, 6.258], [-4.558, 4.261, 6.277], [-1.498, 4.289, 6.276], [-6.084, 1.424, 6.781], [-12.161, 1.402, 6.83], [-3.028, 1.416, 6.816], [-9.123, 1.432, 6.835], [-4.564, 0.424, 7.065], [-10.631, 0.438, 7.209], [-7.596, 0.455, 7.242], [-1.526, 0.412, 7.266], [-6.086, 4.651, 7.365], [-3.029, 4.598, 7.391], [-9.122, 4.64, 7.399], [-12.144, 4.641, 7.424], [-2.996, 2.76, 8.121], [-6.118, 2.718, 8.174], [-9.13, 2.754, 8.191], [-12.162, 2.717, 8.205], [-7.606, 4.867, 8.73], [-1.488, 4.834, 8.815], [-4.656, 4.736, 8.855], [-10.634, 4.812, 8.892], [-7.574, 3.028, 9.447], [-1.455, 2.954, 9.552], [-4.549, 2.919, 9.59], [-4.512, 1.033, 9.66], [-10.62, 2.98, 9.678], [-6.128, 0.214, 9.863], [-10.685, 1.043, 10.025], [-0.065, 0.043, 10.03], [-7.748, 1.048, 10.177], [-4.724, 6.0, 10.17], [-1.646, 0.975, 10.207], [-10.76, 6.061, 10.246], [-2.982, 3.456, 10.588], [-8.946, 3.395, 10.755], [-12.141, 3.334, 10.824], [-6.105, 2.856, 10.92], [-7.191, 5.397, 11.348], [-4.584, 5.26, 11.893], [-1.54, 5.824, 11.927], [-10.625, 5.249, 11.935], [-7.821, 2.227, 12.09], [-3.777, 1.589, 12.24], [-8.728, 4.788, 12.222], [-2.601, 3.248, 12.38], [-1.866, 0.659, 12.409], [-9.577, 1.582, 12.584], [-12.043, 4.051, 12.85], [-5.518, 2.55, 12.936], [-6.246, 5.807, 13.016], [-11.369, 1.196, 13.065], [-1.818, 5.299, 13.369], [-6.716, 0.737, 13.392], [-7.408, 3.74, 13.491], [-1.041, 2.269, 13.511], [-8.888, 0.138, 13.737], [-3.975, 4.722, 13.87], [-9.624, 3.068, 13.889], [-3.224, 1.664, 14.109], [-12.612, 5.653, 14.496], [-6.102, 4.125, 14.558], [-11.856, 2.628, 14.593], [-5.436, 1.051, 14.619], [-8.174, 5.221, 14.957], [-7.412, 2.136, 15.007], [-1.736, 3.712, 15.034], [-0.975, 0.61, 15.034], [-11.036, 4.461, 15.714], [-10.284, 1.383, 15.74], [-5.35, 5.976, 15.79], [-4.588, 2.931, 15.794], [-3.352, 4.884, 16.141], [-2.565, 1.83, 16.222], [-8.29, 0.273, 16.077], [-9.039, 3.354, 16.114], [-13.26, 5.482, 16.766], [-12.504, 2.43, 16.789], [-6.06, 0.876, 16.79], [-6.814, 3.947, 16.776], [-11.049, 6.076, 17.362], [-10.296, 3.022, 17.373], [-3.846, 1.485, 17.433], [-4.596, 4.552, 17.417], [-2.593, 3.457, 17.812], [-1.832, 0.384, 17.81], [-9.043, 4.98, 17.763], [-8.287, 1.915, 17.765], [-11.894, 4.219, 18.562], [-11.136, 1.154, 18.56], [-6.202, 5.746, 18.586], [-5.442, 2.683, 18.588], [-1.754, 5.318, 18.966], [-0.997, 2.252, 18.973], [-6.694, 0.718, 18.966], [-7.454, 3.78, 18.963], [-8.904, 0.12, 19.569], [-9.663, 3.183, 19.572], [-3.211, 1.65, 19.615], [-3.971, 4.713, 19.61], [-12.638, 5.657, 20.204], [-11.877, 2.59, 20.205], [-5.426, 1.054, 20.223], [-6.186, 4.117, 20.221], [-1.742, 3.686, 20.612], [-0.982, 0.621, 20.613], [-8.2, 5.215, 20.601], [-7.441, 2.15, 20.602], [-11.04, 4.459, 21.373], [-10.279, 1.391, 21.376], [-5.349, 5.98, 21.41], [-4.589, 2.915, 21.413], [-3.339, 4.878, 21.797], [-2.587, 1.823, 21.805], [-8.279, 0.294, 21.771], [-9.033, 3.356, 21.77], [-13.284, 5.482, 22.391], [-12.531, 2.422, 22.393], [-6.062, 0.879, 22.412], [-6.821, 3.942, 22.398], [-11.046, 6.088, 23.033], [-10.306, 3.023, 22.999], [-3.823, 1.486, 23.088], [-4.596, 4.537, 23.053], [-2.595, 3.448, 23.447], [-1.828, 0.388, 23.413], [-9.058, 4.991, 23.416], [-8.289, 1.915, 23.424]]}, "structure_relaxed_in_r2scan": {"lattice_angstrom": [[-1.519, 6.128, 0.0], [-12.153, 0.0, 0.0], [-1.477, -1.734, 39.006]], "species": ["V", "V", "V", "V", "B", "B", "B", "B", "V", "V", "V", "V", "B", "B", "B", "B", "V", "V", "V", "V", "O", "V", "V", "V", "V", "O", "O", "O", "O", "O", "O", "Ga", "Ga", "Ga", "O", "O", "Ga", "O", "O", "Ga", "Ga", "Ga", "Ga", "O", "O", "O", "O", "O", "O", "O", "O", "Ga", "Ga", "Ga", "Ga", "O", "O", "O", "O", "Ga", "Ga", "Ga", "Ga", "O", "O", "O", "O", "O", "O", "O", "O", "Ga", "Ga", "Ga", "Ga", "O", "O", "O", "O", "Ga", "Ga", "Ga", "Ga", "O", "O", "O", "O", "O", "O", "O", "O", "Ga", "Ga", "Ga", "Ga", "O", "O", "O", "O", "Ga", "Ga", "Ga", "Ga", "O", "O", "O", "O", "O", "O", "O", "O", "Ga", "Ga", "Ga", "Ga", "O", "O", "O", "O", "Ga", "Ga", "Ga", "Ga", "O", "O", "O", "O", "O", "O", "O", "O", "Ga", "Ga", "Ga", "Ga", "O", "O", "O", "O", "Ga", "Ga", "Ga", "Ga", "O", "O", "O", "O", "O", "O", "O", "O", "Ga", "Ga", "Ga", "Ga", "O", "O", "O", "O", "Ga", "Ga", "Ga", "Ga", "O", "O", "O", "O", "O", "O", "O", "O", "Ga", "Ga", "Ga", "O", "Ga", "Ga", "O", "Ga", "O", "Ga", "O", "Ga", "O", "O", "O", "O", "O", "O", "O", "O", "V", "O", "V", "V", "V", "O", "V", "V", "V", "V", "B", "B", "B", "B", "V", "V", "V", "V", "B", "B", "B", "B", "V", "V", "V", "V", "V", "V", "V", "V", "B", "B", "B", "B", "V", "V", "V", "V", "B", "B", "B", "B", "V", "V", "V", "V", "V", "V", "V", "V", "B", "B", "B", "B", "V", "V", "V", "V", "B", "B", "B", "B", "V", "V", "V", "V", "V", "V", "V", "V", "B", "B", "B", "B", "V", "V", "V", "V", "B", "B", "B", "B", "V", "V", "V", "V"], "cartesian_positions_angstrom": [[-10.441, 5.944, -14.874], [-9.69, 2.894, -14.911], [-3.256, 1.369, -14.872], [-3.975, 4.378, -14.87], [-6.06, 5.484, -14.435], [-11.75, 3.99, -14.425], [-10.946, 0.868, -14.442], [-5.235, 2.44, -14.401], [-8.21, 4.853, -13.692], [-1.046, 0.399, -13.766], [-7.429, 1.877, -13.713], [-1.764, 3.356, -13.636], [-4.732, 5.852, -13.385], [-10.433, 4.34, -13.328], [-9.633, 1.266, -13.321], [-3.927, 2.767, -13.213], [-11.483, 2.367, -12.997], [-5.748, 3.943, -12.897], [-5.049, 0.829, -12.81], [-12.305, 5.496, -12.728], [-1.065, 1.876, -12.458], [-8.194, 0.003, -12.259], [-9.324, 2.988, -12.136], [-3.279, 4.843, -12.204], [-2.808, 1.248, -11.986], [-7.473, 3.594, -12.051], [-1.472, 4.265, -11.764], [-4.579, 0.412, -10.892], [-10.629, 0.037, -10.715], [-1.673, 0.049, -10.669], [-7.601, 0.112, -10.557], [-4.631, 3.489, -10.416], [-10.769, 3.46, -10.243], [-1.506, 3.392, -10.099], [-3.022, 2.337, -10.111], [-9.081, 2.364, -10.045], [-7.53, 3.363, -10.069], [-12.208, 2.34, -9.757], [-6.038, 2.402, -9.764], [-12.171, 0.426, -9.637], [-6.041, 0.519, -9.551], [-9.188, 0.458, -9.472], [-3.077, 0.428, -9.385], [-7.563, 4.752, -8.867], [-1.564, 4.721, -8.806], [-10.673, 4.677, -8.776], [-4.61, 4.679, -8.789], [-10.643, 0.648, -8.112], [-4.57, 0.646, -8.125], [-1.563, 0.633, -8.096], [-7.623, 0.636, -8.079], [-3.063, 4.868, -7.427], [-9.142, 4.892, -7.423], [-12.17, 4.884, -7.405], [-6.078, 4.838, -7.419], [-3.045, 2.942, -7.152], [-9.117, 2.965, -7.151], [-12.175, 2.976, -7.051], [-6.105, 2.95, -7.048], [-10.647, 1.99, -6.817], [-4.572, 1.984, -6.808], [-1.525, 1.961, -6.796], [-7.621, 1.954, -6.782], [-1.541, 5.227, -6.253], [-10.646, 5.233, -6.241], [-7.602, 5.209, -6.269], [-4.571, 5.219, -6.247], [-10.632, 1.515, -5.035], [-7.602, 1.492, -5.011], [-4.557, 1.503, -5.032], [-1.525, 1.499, -5.019], [-1.519, 4.751, -4.484], [-10.634, 4.751, -4.484], [-7.596, 4.751, -4.484], [-4.557, 4.751, -4.484], [-12.153, 3.757, -4.196], [-9.115, 3.757, -4.196], [-6.076, 3.757, -4.196], [-3.038, 3.757, -4.196], [-12.153, 1.848, -3.866], [-9.115, 1.848, -3.866], [-6.076, 1.848, -3.866], [-3.038, 1.848, -3.866], [-1.519, 6.085, -3.178], [-10.634, 6.085, -3.178], [-7.596, 6.085, -3.178], [-4.557, 6.085, -3.178], [-10.634, 2.013, -2.462], [-7.596, 2.013, -2.462], [-4.557, 2.013, -2.462], [-1.519, 2.013, -2.462], [-10.634, 0.123, -1.775], [-7.596, 0.123, -1.775], [-4.557, 0.123, -1.775], [-1.519, 0.123, -1.775], [-12.153, 4.341, -1.445], [-9.115, 4.341, -1.445], [-6.076, 4.341, -1.445], [-3.038, 4.341, -1.445], [-10.634, 3.348, -1.156], [-7.596, 3.348, -1.156], [-4.557, 3.348, -1.156], [-1.519, 3.348, -1.156], [-12.153, 0.476, -0.616], [-9.115, 0.476, -0.616], [-6.076, 0.476, -0.616], [-3.038, 0.476, -0.616], [-10.634, 2.88, 0.616], [-7.596, 2.88, 0.616], [-4.557, 2.88, 0.616], [-1.519, 2.88, 0.616], [-12.153, 0.008, 1.156], [-9.115, 0.008, 1.156], [-6.076, 0.008, 1.156], [-3.038, 0.008, 1.156], [-12.153, 5.143, 1.445], [-9.115, 5.143, 1.445], [-6.076, 5.143, 1.445], [-3.038, 5.143, 1.445], [-12.153, 3.233, 1.775], [-9.115, 3.233, 1.775], [-6.076, 3.233, 1.775], [-3.038, 3.233, 1.775], [-12.153, 1.343, 2.462], [-9.115, 1.343, 2.462], [-6.076, 1.343, 2.462], [-3.038, 1.343, 2.462], [-10.634, 3.399, 3.178], [-7.596, 3.399, 3.178], [-4.557, 3.399, 3.178], [-1.519, 3.399, 3.178], [-10.634, 1.509, 3.866], [-7.596, 1.509, 3.866], [-4.557, 1.509, 3.866], [-1.519, 1.509, 3.866], [-12.153, 5.727, 4.196], [-9.115, 5.727, 4.196], [-6.076, 5.727, 4.196], [-3.038, 5.727, 4.196], [-10.634, 4.734, 4.484], [-7.596, 4.734, 4.484], [-4.557, 4.734, 4.484], [-1.519, 4.734, 4.484], [-12.157, 1.844, 5.045], [-9.116, 1.851, 5.041], [-6.083, 1.875, 5.017], [-3.03, 1.857, 5.027], [-10.638, 4.269, 6.266], [-7.614, 4.236, 6.234], [-4.561, 4.258, 6.256], [-1.502, 4.283, 6.253], [-6.086, 1.415, 6.785], [-12.164, 1.395, 6.83], [-3.038, 1.406, 6.813], [-9.123, 1.434, 6.836], [-4.568, 0.405, 7.001], [-10.63, 0.423, 7.132], [-7.603, 0.434, 7.16], [-1.531, 0.396, 7.188], [-6.092, 4.633, 7.376], [-3.032, 4.586, 7.403], [-9.126, 4.621, 7.412], [-12.144, 4.624, 7.43], [-2.994, 2.752, 8.082], [-6.132, 2.724, 8.128], [-9.12, 2.751, 8.166], [-12.181, 2.718, 8.158], [-7.61, 4.873, 8.709], [-1.494, 4.846, 8.78], [-4.653, 4.734, 8.828], [-10.636, 4.805, 8.848], [-7.553, 3.031, 9.481], [-1.447, 2.937, 9.547], [-4.542, 2.912, 9.618], [-4.501, 1.023, 9.62], [-10.604, 2.975, 9.72], [-6.112, 0.208, 9.902], [-10.698, 1.026, 9.979], [-0.07, 0.005, 10.071], [-7.749, 1.029, 10.124], [-4.734, 5.983, 10.183], [-1.65, 0.964, 10.161], [-10.762, 6.061, 10.214], [-2.971, 3.488, 10.536], [-8.956, 3.381, 10.735], [-12.146, 3.363, 10.775], [-6.092, 2.842, 10.854], [-7.166, 5.337, 11.321], [-4.572, 5.32, 11.91], [-1.591, 5.838, 11.958], [-10.634, 5.274, 11.908], [-7.838, 2.199, 12.133], [-3.72, 1.68, 12.234], [-8.76, 4.794, 12.276], [-2.614, 3.275, 12.383], [-1.877, 0.74, 12.41], [-9.603, 1.578, 12.591], [-11.91, 4.056, 12.913], [-5.523, 2.523, 12.967], [-6.31, 5.7, 13.043], [-11.379, 1.208, 13.129], [-1.827, 5.304, 13.392], [-6.713, 0.708, 13.407], [-7.413, 3.725, 13.535], [-1.032, 2.311, 13.52], [-8.884, 0.113, 13.759], [-3.987, 4.734, 13.9], [-9.631, 3.075, 13.914], [-3.235, 1.687, 14.122], [-12.602, 5.643, 14.523], [-6.103, 4.102, 14.589], [-11.867, 2.632, 14.643], [-5.431, 1.023, 14.617], [-8.166, 5.222, 15.015], [-7.387, 2.122, 15.024], [-1.726, 3.728, 15.051], [-0.986, 0.618, 15.068], [-11.024, 4.457, 15.749], [-10.294, 1.378, 15.76], [-5.34, 5.969, 15.792], [-4.584, 2.918, 15.796], [-3.356, 4.877, 16.157], [-2.568, 1.832, 16.234], [-8.302, 0.274, 16.093], [-9.043, 3.347, 16.143], [-13.258, 5.481, 16.77], [-12.512, 2.43, 16.814], [-6.056, 0.871, 16.8], [-6.809, 3.938, 16.796], [-11.054, 6.071, 17.375], [-10.299, 3.015, 17.39], [-3.847, 1.476, 17.44], [-4.602, 4.544, 17.417], [-2.6, 3.448, 17.816], [-1.838, 0.387, 17.81], [-9.05, 4.976, 17.774], [-8.292, 1.914, 17.783], [-11.893, 4.216, 18.575], [-11.134, 1.154, 18.573], [-6.202, 5.74, 18.59], [-5.447, 2.681, 18.59], [-1.748, 5.314, 18.969], [-0.995, 2.247, 18.983], [-6.695, 0.71, 18.976], [-7.453, 3.776, 18.972], [-8.909, 0.117, 19.581], [-9.666, 3.182, 19.583], [-3.214, 1.647, 19.614], [-3.973, 4.711, 19.603], [-12.639, 5.652, 20.201], [-11.877, 2.583, 20.207], [-5.433, 1.049, 20.214], [-6.19, 4.112, 20.216], [-1.738, 3.683, 20.605], [-0.979, 0.616, 20.604], [-8.201, 5.206, 20.604], [-7.441, 2.146, 20.605], [-11.04, 4.451, 21.38], [-10.28, 1.383, 21.379], [-5.347, 5.975, 21.392], [-4.589, 2.914, 21.401], [-3.337, 4.876, 21.781], [-2.585, 1.819, 21.792], [-8.281, 0.282, 21.778], [-9.04, 3.349, 21.782], [-13.281, 5.471, 22.374], [-12.529, 2.422, 22.381], [-6.075, 0.876, 22.39], [-6.836, 3.943, 22.387], [-11.049, 6.074, 23.03], [-10.29, 3.024, 23.031], [-3.819, 1.478, 23.066], [-4.596, 4.54, 23.022], [-2.613, 3.439, 23.419], [-1.829, 0.39, 23.387], [-9.081, 4.98, 23.424], [-8.306, 1.904, 23.407]]}}], "notes_on_the_results": {"notes": ["in cells 1 and 3 one or more of the contact's atoms have at least four O neighbours, as in their oxide, which the mixed layer's thickness can miss; the barrier is that of this reacted interface", "in cell 3 the two interfaces together hold much more O than the semiconductor's formula gives, as the search could add and remove atoms; a real contact with less O to draw on could have another barrier", "at electron barriers under 0.31 eV the Fermi level is inside r²SCAN's own conduction band, whose electrons may hold the barrier up", "the search could add or remove atoms at the chemical potentials given, as if from a reservoir, and the interface energy includes what that gained; had the two crystals been their only source, with pure elements left over, the same cells would give 2.56 J/m², or less if those elements reacted in turn", "the valence edge is the highest level on the k-mesh, without spin–orbit coupling, so the gap and the hole barrier may be a little over this method's converged values"]}, "run_times": ["structure search with the learned potential PET-MAD, 6 runs (246 to 277 atoms): 899 to 1,954 s each on 16 vCPUs (AMD EPYC, Intel Xeon).", "r²SCAN relaxation, 3 runs (251 to 277 atoms): 472 to 590 s each on 16 vCPUs (AMD EPYC).", "r²SCAN single point (251 atoms): 715 s on 16 vCPUs (AMD EPYC).", "r²SCAN single point, 2 runs (254 to 277 atoms): 236 to 336 s each on 16 vCPUs (AMD EPYC)."]}